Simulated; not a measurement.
{"material": "amorphous As₂₇Sb₂₃Se₅₀", "nominal_atomic_percent": {"As": 27.0, "Sb": 23.0, "Se": 50.0}, "how_its_cells_were_made": "A learned potential (a NEP) cooled 6 melts of about 100 atoms (starting temperature 1200 K) at 0.7 K/ps, under 0.3 GPa, and another, PET-MAD, annealed them. VASP, in r²SCAN+rVV10 without spin, then relaxed each glass's atoms and volume at 0 K. The melts were cooled under a load, which was chosen to bring six trial glasses near their measured densities. So fast a quench leaves more disorder than a real glass has, and the composition may really crystallise or unmix.", "cell": "Number 1 of 6. One cell's values scatter about the glass's.", "atoms_in_the_cell": {"As": 27, "Sb": 23, "Se": 50}, "structure": {"method": "A learned potential's quench, last relaxed in r²SCAN+rVV10 by our DFT code.", "cubic_cell_side_angstrom": 14.254, "positions_angstrom": {"As": [[3.46, 10.61, 9.43], [13.19, 11.62, 4.36], [8.46, 1.15, 6.28], [5.78, 6.95, 2.0], [2.76, 5.84, 3.52], [11.15, 3.71, 4.72], [7.66, 2.75, 8.07], [6.66, 5.52, 0.16], [10.33, 5.84, 13.9], [9.37, 5.68, 2.89], [7.01, 13.58, 2.5], [8.37, 11.79, 1.55], [2.59, 12.16, 7.66], [4.22, 3.57, 6.01], [2.94, 1.65, 5.02], [8.62, 4.08, 4.65], [1.89, 3.72, 2.39], [3.82, 8.59, 13.23], [2.16, 4.94, 5.77], [3.43, 13.87, 12.34], [7.15, 7.86, 12.71], [6.13, 0.53, 5.77], [6.91, 12.64, 4.79], [3.82, 2.9, 8.36], [3.9, 5.32, 11.32], [8.74, 4.41, 0.9], [0.91, 3.08, 4.61]], "Sb": [[6.18, 2.12, 12.85], [8.49, 12.89, 13.37], [11.95, 13.55, 10.7], [0.95, 10.05, 10.42], [11.82, 9.24, 7.74], [1.1, 10.7, 2.24], [9.74, 10.32, 4.24], [5.48, 8.58, 5.66], [13.72, 0.5, 13.68], [0.08, 0.22, 2.66], [8.04, 8.6, 8.21], [0.4, 8.28, 0.42], [0.47, 2.96, 10.87], [1.54, 14.0, 9.37], [1.49, 9.25, 5.51], [7.38, 13.44, 9.43], [11.38, 2.6, 8.56], [12.26, 7.08, 3.85], [9.51, 0.78, 2.72], [7.89, 6.25, 10.68], [10.3, 9.62, 11.41], [4.75, 11.82, 1.93], [13.08, 6.43, 10.99]], "Se": [[12.82, 8.32, 12.91], [10.93, 7.3, 9.08], [4.7, 11.69, 4.56], [11.48, 2.77, 2.57], [11.16, 12.04, 5.61], [0.89, 7.56, 9.75], [1.76, 12.97, 1.19], [0.14, 4.78, 12.61], [13.34, 4.29, 8.85], [6.04, 4.35, 10.66], [6.45, 10.41, 7.27], [1.73, 1.82, 7.79], [11.62, 9.34, 2.66], [12.48, 12.68, 2.28], [11.74, 1.82, 6.09], [13.95, 7.44, 5.88], [9.47, 4.35, 8.12], [13.35, 13.94, 8.51], [12.35, 1.82, 11.79], [2.7, 4.91, 9.24], [2.0, 10.13, 12.87], [7.88, 7.55, 2.98], [7.57, 2.52, 3.19], [13.76, 6.23, 1.94], [6.63, 10.15, 1.23], [4.4, 7.67, 10.97], [7.69, 9.88, 11.26], [5.12, 14.2, 14.04], [5.12, 5.4, 3.7], [1.6, 1.75, 13.42], [9.29, 8.0, 13.88], [14.01, 12.68, 12.04], [0.42, 13.41, 5.0], [3.27, 8.05, 6.93], [10.53, 11.07, 9.19], [9.93, 8.39, 6.03], [9.58, 0.83, 0.08], [6.56, 6.72, 7.2], [3.35, 9.51, 2.1], [0.53, 10.89, 7.36], [10.75, 11.62, 13.08], [2.46, 6.78, 14.11], [5.33, 14.04, 7.92], [9.14, 13.5, 7.52], [8.2, 1.57, 10.1], [5.01, 3.79, 0.27], [3.56, 2.02, 2.69], [4.33, 1.5, 11.1], [4.63, 11.95, 11.04], [9.83, 4.91, 11.74]]}}, "density": {"method": "The volume that VASP's r²SCAN+rVV10 gave after the learned potential's quench.", "known_error": "It was about 4% under the measured density in 32 chalcogenide glasses and films.", "g_per_cm3": 5.03}, "thermal_conductivity": {"method": "Calculated by the harmonic theory of Allen and Feldman, in r²SCAN+rVV10 without spin, by our plane-wave PAW DFT code. That relaxed the cell's atoms again at its volume, to 0.003 eV/Å, and found its force constants by perturbation theory, at 300 eV and Γ. They were interpolated to 4×4×4 wavevectors, with the long-ranged forces of the Born charges. A mode's diffusivity sums its couplings to the others by the heat flux, and we gave that sum's delta function a Gaussian's standard deviation of 0.37 meV, which is four spacings of the lower half of the modes. The modes have Bose–Einstein statistics, and the structure is frozen at every temperature. Anharmonicity, the long free paths of sound waves, any electrons' heat and a film's interfaces are left out.", "known_error": "It usually reads low, and it failed its check on changes. For about 35 chalcogenide glasses and films at room temperature, it gave a median of about 0.75 of the measured value, and 0.6 to 1.15 for eight in ten. Most bulk selenides read about 0.7, as did Ge₂Sb₂Te₅, the best-measured film, while one laboratory's films and two Te-rich glasses mostly read high. It followed the changes among bulk Ge–Ga–Se glasses, but among like tellurides it did worse than assuming none. Other temperatures are unchecked, and many such glasses soften or crystallise below 600 K.", "at_300_k_w_per_m_k": 0.15, "along_x_y_and_z_at_300_k_w_per_m_k": [0.14, 0.15, 0.159], "by_temperature_w_per_m_k": {"100 K": 0.135, "150 K": 0.144, "200 K": 0.147, "250 K": 0.149, "300 K": 0.15, "400 K": 0.151, "500 K": 0.151, "600 K": 0.152}}, "dielectric_response": {"method": "Perturbation theory in r²SCAN+rVV10 by our DFT code, on one shifted k-point, with the ions' part from the harmonic modes at Γ. One soft mode can dominate that part in a cell.", "known_error": "These weren't checked against measurements, and defect levels in a quenched cell's gap can inflate them. In 99 chalcogenide cells the electronic constant was a median 6% above that of a method in VASP, and the static one 9%. In this cell, the program warned that the k-points may be too few for this response.", "electronic_dielectric_constant": 11.7, "static_dielectric_constant": 27.2, "mean_born_charges_e": {"As": 0.79, "Sb": 3.02, "Se": -1.82}}, "run_times": ["r²SCAN+rVV10 relaxation, perturbation theory with a field and Allen–Feldman sums in our DFT code (100 atoms): 1,120 s on 16 vCPUs (AMD EPYC)."]}